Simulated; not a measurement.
{"formula": "BaLaF5", "space_group": "P4/mmm", "property": "lattice thermal conductivity", "of": {"temperature_K": 300}, "method": {"name": "harmonic phonons by finite displacements in r²SCAN", "program": "Our DFT code for the forces and phonopy 4.13 for the interpolation, with our own scripts for the force constants and sums", "known_error": "In our tests of r²SCAN, 11 of 136 crystals with a measured structure had an imaginary mode, and in 7 crystals whose lowest mode was at 20i to 73i cm⁻¹, VASP's lay within 9 cm⁻¹ of it."}, "notes": ["The remaining notes are on the crystal's structure and ground state.", "The gap of a halide in r²SCAN is typically 25 to 35% too narrow, by our tests."], "caution": "Some of these results are doubtful; see the notes after them.", "structure": {"cell": {"a": 4.077, "c": 6.548}, "sites": [["Ba", "1a", 0, 0, 0], ["La", "1d", 0.5, 0.5, 0.5], ["F", "1c", 0.5, 0.5, 0], ["F", "4i", 0, 0.5, 0.3]], "relaxed_in": "r²SCAN", "starting_structure": "a calculated one from the Alexandria database"}, "values": {"conductivity_W_per_m_K": null}, "ground_state": {"method": "r²SCAN", "program": "our DFT code", "energy_above_hull_meV_per_atom": 29, "magnetic_order": "none"}, "notes_on_the_results": {"notes": ["No conductivity was calculated, since the Boltzmann equation needs every phonon to be real.", "There are imaginary modes at 2 of the 10 wavevectors that were calculated. The lowest calculated mode is 73i cm⁻¹ at M. It has 61% of its kinetic energy on La and 39% on F, and moves the atoms mostly along c. F moves furthest. So the crystal would distort at 0 K, unless zero-point motion prevents it. Heat can make such a structure stable, which harmonic phonons can't show."]}, "run_times": {"this_property": ["Our DFT code, r²SCAN single point, 25 runs: from 6 s (7 atoms, 128 k-points) to 19 s (14 atoms, 64 k-points) on 4 vCPUs (AMD EPYC), summing to 5.7 min.", "Our DFT code, r²SCAN single point, 20 runs (28 atoms, 32 k-points): 10 to 15 s each on 16 vCPUs, summing to 4.2 min.", "Our DFT code, r²SCAN DFPT permittivity and Born charges with their ground state (7 atoms, 96 k-points, further k-points of its own for the field's response): 10 s on 4 vCPUs (AMD EPYC).", "phonopy, phonon spectrum and thermal properties from given force constants (7 atoms): 2 s on 4 vCPUs (AMD EPYC).", "phonopy, phonon density of states from given force constants (7 atoms): 2 s on 4 vCPUs (AMD EPYC).", "Together these used 91 vCPU-minutes."]}}